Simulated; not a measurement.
{"formula": "Li2PuF8", "space_group": "C2/m", "property": "relaxed structure and formation energy", "method": {"name": "r²SCAN", "program": "dft", "known_error": "On compounds of Pa to Cm in our tests, with or without rVV10, it missed over 50 measured formation enthalpies by 0.07 to 0.08 eV per atom and 147 volumes by 2.2% on average."}, "notes": ["The values with spin–orbit coupling rest on a further run, with no atom moved and the spins started along c. All the others leave it out. With Pa to Cm we haven't tested the coupling's effect on the formation energy against measurement, and it can differ much between functionals and between programs.", "The hull is built from a list of measured and predicted phases of these elements, in the same method. Most of those were relaxed by a learned potential and then loosely by DFT, which in a few left the potential's cell as it was.", "In our tests the cohesive energies of Th to Cm missed by up to 1 eV per atom.", "The density takes Pu's mass number as 244.", "A label such as F1 counts that element's sites, in the structure's order.", "The formation energy is relative to bcc Li, distorted δ-Pu (not its usual form, antiferromagnetic in r²SCAN, unlike the real metal) and F₂ molecules.", "Our list of phases has no other structure of this formula, so none was compared.", "A partly filled 5f shell has several states in r²SCAN, and a calculation can end in one that is up to 0.1 eV per atom above the lowest, with another gap and another ranking of the magnetic orders. An order of the 5f electrons can distort a crystal far more here than it really does: in our tests it strained a cubic one by 3.5%.", "The moments on plutonium are the spins alone, without the orbital moment, which opposes the spin and is usually as large or larger. The real moments on plutonium, and their order, may be quite different, or they may vanish.", "Plutonium has no stable isotope, so this crystal is radioactive.", "r²SCAN can choose the wrong magnetic order, or give one to a crystal that really has none."], "caution": "Some of these results are doubtful; see the notes after them.", "structure": {"cell": {"a": 10.274, "b": 5.279, "c": 5.245, "beta": 107.4}, "sites": [["Li", "4i", 0.2268, 0, 0.6339], ["Pu", "2a", 0, 0, 0], ["F", "8j", 0.1144, 0.2253, 0.8247], ["F", "8j", 0.1374, 0.2277, 0.3038]], "relaxed_in": "r²SCAN", "before_relaxation": {"source": "a guess, made by putting other elements into a structure that a learned potential had relaxed, and scaling its cell", "space_group": "I4/mmm", "cell": {"a": 5.556, "c": 10.454}, "sites": [["Li", "4d", 0, 0.5, 0.25], ["Pu", "2a", 0, 0, 0], ["F", "16m", 0.2181, 0.2181, 0.1176]]}}, "values": {"formation_energy_eV_per_atom": -2.968, "energy_above_hull_meV_per_atom": 85, "cohesive_energy_eV_per_atom": 4.19, "band_gap_eV": 0.53, "gap_is_direct": true, "least_direct_gap_eV": 0.53, "density_g_per_cm3": 5.01, "volume_Å3_per_atom": 12.34, "magnetic_order": "ferromagnetic", "kind_of_order_is_decided_in_this_method": false, "net_moment_μB_per_formula_unit": 2.0, "formation_energy_with_spin_orbit_eV_per_atom": -3.013, "band_gap_with_spin_orbit_eV": 0.53, "dimensions_of_bonding": 3, "is_polar": false, "nearest_neighbours_Å": {"Li–F": 1.96, "Pu–F": 2.07}, "neighbours": {"Li": "6 F (2 at 1.96, 2 at 2.08 and 2 at 2.11 Å) [LiF₆ trigonal prism]", "Pu": "8 F (4 at 2.07 and 4 at 2.15 Å) [PuF₈ cube]", "F1": "1 Pu at 2.07 Å and 1 Li at 2.11 Å", "F2": "2 Li at 1.96 and 2.08 Å and 1 Pu at 2.15 Å"}, "shortest_distances_of_other_pairs_Å": {"Li–Li": 3.09, "Li–Pu": 3.43}, "lowest_mixture_of_other_formulas": [{"formula": "PuF6", "space_group": "Pnma", "share_of_atoms": 0.636, "formation_energy_eV_per_atom": -2.986, "structure_is_from": "Alexandria"}, {"formula": "LiF", "space_group": "Fm-3m", "share_of_atoms": 0.364, "formation_energy_eV_per_atom": -3.171, "structure_is_from": "the Materials Project"}], "energy_above_that_mixture_meV_per_atom": 85}, "notes_on_the_results": {"notes": ["DFT reaches this structure both by itself and after a learned potential has taken the relaxation's first steps. No distortion of lower symmetry was looked for, except any that an order of spins or orbitals brings, so the crystal may be unstable against one.", "The crystal's relaxation began in space group I4/mmm with 11 atoms in the primitive cell, and didn't keep that symmetry.", "Through its 6 F, Li shares edges with 2 Li and 2 Pu, and corners with 2 Pu. Through its 8 F, Pu shares edges with 4 Li, and corners with 4 Li.", "The magnetic order is undecided, since the lowest states are too close to rank with confidence.", "The gap depends on the order: in r²SCAN and on the same k-points, another state, with opposed spins and no net moment, has a gap that is 0.05 eV wider.", "The band gap is direct, at the zone-boundary point k = (0, 0, 0.5). Both edges of the gap belong to the majority spin. r²SCAN puts the filled 5f levels of plutonium too high and the empty ones too low, so the real gap may be much wider than r²SCAN's, as it was by 1.5 to 2 eV in our tests of three dioxides. Here k is in the reciprocal axes of the conventional cell.", "Spin–orbit coupling changes the gap by at most a third, and on average narrows the direct gaps by under a third of the least one, so the bands are taken not to be inverted by it."]}, "run_times": {"relaxation_and_ground_state": ["The learned potential PET-OMat, first guess at the structure, which DFT may not use (11 atoms): 10 s on 4 vCPUs (AMD EPYC).", "r²SCAN single point, 10 runs: from 5 s (11 atoms, 128 k-points, light settings) to 86 s (22 atoms, 64 k-points, spin-polarised, light settings) on 4 vCPUs, summing to 4.9 min.", "r²SCAN single point, 11 runs (spin-polarised): from 7 s to 94 s (both of those: 22 atoms, 64 k-points, light settings) on 16 vCPUs, summing to 6.8 min.", "r²SCAN relaxation, 6 runs (spin-polarised): from 10 s (11 atoms, 128 k-points, 2 steps) to 6.0 min (22 atoms, 81 k-points, 27 steps) on 16 vCPUs (Intel Xeon), summing to 9.2 min.", "r²SCAN single point with band energies, 2 runs (11 atoms, 280 k-points, spin-polarised): 15 s (bands at 243 k-points) and 28 s (bands at 5 k-points) on 16 vCPUs.", "r²SCAN single point with band energies (11 atoms, 84 k-points, bands at 15 k-points, spin-polarised): 75 s on 4 vCPUs (Intel Xeon).", "r²SCAN+SOC single point with band energies, 2 runs (11 atoms, 84 k-points): 92 s (bands at 15 k-points) and 2.0 min (with a search for the band edges over many further k-points) on 16 vCPUs (Intel Xeon).", "Together these used 5.9 vCPU-hours."]}}